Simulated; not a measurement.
{"formula": "LaVO4", "space_group": "I4_1/amd", "property": "band gap", "method": {"name": "HSE06, without phonons or spin–orbit coupling, but for the values that name the coupling", "program": "dft", "known_error": "In our tests on 35 oxides of early transition metals to which it gave over 4 eV, HSE06's gap was always wider than the measured one, mostly an edge of absorption, by 1.0 eV on average."}, "notes": ["Coordinates of k are in the reciprocal axes of the conventional cell."], "structure": {"origin_choice": 2, "cell": {"a": 7.468, "c": 6.542}, "sites": [["La", "4a", 0, 0.75, 0.125], ["V", "4b", 0, 0.25, 0.375], ["O", "16h", 0, 0.0731, 0.2087]], "relaxed_in": "r²SCAN", "starting_structure": "a calculated one from the Materials Project"}, "values": {"band_gap_eV": 4.58, "gap_type": "indirect, but nearly direct", "valence_top_at": "zone-boundary point k = (0.5, 0, 0.5)", "conduction_bottom_at": "Γ", "least_direct_gap_eV": 4.61, "least_direct_gap_at": "Γ", "band_gap_with_spin_orbit_eV": 4.58}, "measured": ["Measured on LaVO4 (monoclinic monazite, P21/c): band gap 3.4 eV (powder, 300 K, diffuse reflectance).", "Measured on LaVO4 (P21/c): optical gap 3.4 eV (roughly, from a Tauc plot that assumes an indirect gap, at room temperature, by diffuse reflectance, on a polycrystal)."], "ground_state": {"method": "r²SCAN", "program": "dft", "energy_above_hull_meV_per_atom": 0, "band_gap_eV": 3.45, "magnetic_order": "none"}, "notes_on_the_results": {"notes": ["Spin–orbit coupling doesn't change the gap in r²SCAN on this structure, and so is taken not to change HSE06's."]}, "run_times": {"this_property": ["HSE06 single point with band energies (12 atoms, 3×3×3 k-mesh, bands at 1 k-point): 14 s on 16 vCPUs (AMD EPYC).", "r²SCAN+SOC single point with band energies (12 atoms, 45 k-points, with a search for the band edges): 32 s on 16 vCPUs (AMD EPYC).", "Together these used 12 vCPU-minutes.", "Of these, the runs added for a study of the band edges with spin–orbit coupling used 8.5 vCPU-minutes."]}}